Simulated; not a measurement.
{"formula": "C14H13N3O7Zn", "space_group": "P-1", "property": "Bader charges", "method": {"name": "r²SCAN+rVV10, with Bader's analysis of the density", "program": "our DFT code", "known_error": "In our tests on over 100 crystals, our DFT code's and VASP's mean charges of an element differed by 0.01 e in the median, and by about 0.3 e at most, in perchlorates, where our DFT code's match a calculation with all the electrons."}, "notes": ["Sites are numbered by element in the order of the structure's list, and are given only where an element's atoms differ by 0.05 e or more.", "A Bader charge is not an oxidation state: in a salt it's usually smaller, and in an alloy it also counts how the atoms share the space.", "Our own script averages the atoms' charges, and gives any maximum of the density on a bond between two like atoms of a non-metal or metalloid to those atoms.", "The remaining notes are on the crystal's structure and ground state.", "In a crystal of molecules, the gap in r²SCAN+rVV10 was typically 35 to 45% narrower than by G₀W₀ in our tests."], "values": {"mean_charges_e": {"N": -0.6, "H": 0.22, "Zn": 1.38, "C": 0.31, "O": -0.96}, "charges_of_unlike_sites_e": {"N1": -1.3, "N2": -1.36, "N3": 0.87, "H1": 0.12, "H2": 0.07, "H3": 0.05, "H4": 0.07, "H5": 0.1, "H6": 0.06, "H7": 0.1, "H8": 0.11, "H9": 0.12, "H10": 0.09, "H11": 0.65, "H12": 0.64, "H13": 0.64, "C1": 0.54, "C2": 0.0, "C3": -0.03, "C4": -0.01, "C5": -0.04, "C6": -0.01, "C7": 0.72, "C8": 0.35, "C9": 0.74, "C10": -0.05, "C11": -0.03, "C12": -0.01, "C13": 0.5, "C14": 1.63, "O1": -0.58, "O2": -1.24, "O3": -0.51, "O4": -1.29, "O5": -1.25, "O6": -0.6, "O7": -1.23}, "mean_basin_volumes_Å3": {"N": 10.9, "H": 5.2, "Zn": 9.6, "C": 9.2, "O": 16.5}}, "structure": {"cell": {"a": 8.052, "b": 8.383, "c": 11.431, "alpha": 98.52, "beta": 93.7, "gamma": 105.79}, "sites": [["N", "2i", 0.0199, 0.3152, 0.2498], ["N", "2i", 0.1691, 0.9524, 0.6708], ["N", "2i", 0.338, 0.6392, 0.5204], ["H", "2i", 0.0007, 0.6909, 0.4201], ["H", "2i", 0.1129, 0.105, 0.989], ["H", "2i", 0.2018, 0.902, 0.0263], ["H", "2i", 0.2025, 0.9424, 0.358], ["H", "2i", 0.2071, 0.2831, 0.3727], ["H", "2i", 0.1995, 0.1728, 0.2288], ["H", "2i", 0.2454, 0.4631, 0.2032], ["H", "2i", 0.2894, 0.6854, 0.1184], ["H", "2i", 0.315, 0.3232, 0.581], ["H", "2i", 0.4129, 0.0883, 0.6394], ["H", "2i", 0.4131, 0.4992, 0.8348], ["H", "2i", 0.4283, 1.0104, 0.8854], ["H", "2i", 0.4722, 0.8463, 0.9118], ["Zn", "2i", 0.236, 0.7462, 0.7219], ["C", "2i", -0.0006, 0.0565, 0.3283], ["C", "2i", 0.0356, 0.5601, 0.1565], ["C", "2i", 0.0464, 0.2085, 0.606], ["C", "2i", 0.0651, 0.9299, 0.3602], ["C", "2i", 0.0678, 0.1965, 0.9482], ["C", "2i", 0.1056, 0.8075, 0.0603], ["C", "2i", 0.1058, 0.4411, 0.2058], ["C", "2i", 0.1176, 0.2107, 0.2944], ["C", "2i", 0.1432, 0.4442, 0.8505], ["C", "2i", 0.1548, 0.6858, 0.1121], ["C", "2i", 0.1916, 0.3186, 0.9052], ["C", "2i", 0.2218, 0.2176, 0.6058], ["C", "2i", 0.2778, 0.0873, 0.6386], ["C", "2i", 0.3719, 0.3122, 0.9135], ["O", "2i", 0.1818, 0.5793, 0.5386], ["O", "2i", 0.2608, 0.5549, 0.8086], ["O", "2i", 0.3919, 0.5979, 0.426], ["O", "2i", 0.4203, 0.2047, 0.9593], ["O", "2i", 0.4351, 0.8995, 0.8486], ["O", "2i", 0.4367, 0.7457, 0.6055], ["O", "2i", 0.4836, 0.426, 0.8682]], "relaxed_in": "r²SCAN+rVV10", "starting_structure": "a measured one from the Crystallography Open Database"}, "ground_state": {"method": "r²SCAN+rVV10", "program": "our DFT code", "energy_above_hull_meV_per_atom": 296, "magnetic_order": "none"}, "notes_on_the_results": {"notes": ["The basins leave out 3% of the cell, where the density is under 0.001 electrons per bohr³.", "The remaining notes are on the crystal's structure and ground state.", "Its volume ends 7% smaller than in the measured structure from which it began. The calculation leaves out thermal and zero-point expansion."]}, "run_times": {"this_property": ["Our DFT code, r²SCAN+rVV10 single point with Bader charges (76 atoms, 60 k-points): 60 s on 16 vCPUs (Intel Xeon)."]}}